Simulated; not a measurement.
{"material": "amorphous Si₃₀Ge₂₉Se₂₂S₁₉", "family": "selector and phase-change alloys", "design": {"base": "Si", "second": "S", "second_percent": 19, "third": "Se", "third_percent": 22, "fourth": "Ge", "fourth_percent": 29}, "nominal_atomic_percent": {"Ge": 29.0, "S": 19.0, "Se": 22.0, "Si": 30.0}, "method": "One cell of this glass, which learned potentials quenched from the melt and DFT then relaxed. One cell's values scatter about the glass's. The melts were cooled under a load, which was chosen to bring six trial glasses near their measured densities. So fast a quench leaves more disorder than a real glass has, and the composition may really crystallise or unmix. The cells were relaxed in r²SCAN+rVV10 at one k-point, without spin, first by VASP and then more tightly by our DFT code, which moved this cell's atoms by up to 0.07 Å. The density, the neighbours, the spectrum and HSE06's levels are our DFT code's, of the cells as it left them. The moduli, the formation energy and any dielectric constant are VASP's, of the cells as VASP had left them. A cell counts as relaxed if no force is over 0.15 eV/Å. A learned potential proposes how the ions follow a strain or a field, and directions in which it slides are pinned. That can leave one cell's modulus a fifth too high. The moduli are Voigt's averages, an upper bound. Neighbours are counted within 0.4 Å of the sum of their covalent radii but not across four-membered rings, and their means are over the atoms. The mean bond length averages each kind of bond's median. The formation energy is from the elements' crystals and molecules, whose runs had their own cutoff and k-meshes, with no correction. The electrons' responses are plain r²SCAN's. The spectrum is our DFT code's, of independent electrons on a 2×2×2 mesh, with the empty bands raised by HSE06's shift. Tauc's line is fitted where α is 100,000 to 400,000 per cm. The index is at 1550 nm, from that spectrum alone. The index leaves out the defects' absorption, below the Tauc gap or under 0.25 eV in r²SCAN. From that cut up to the foot of the range of Tauc's fit, or to 0.2 eV above the cut if that is higher, ε₂ is capped by a curve of Tauc's form, (1 − cut/E)², which is scaled to meet the spectrum there, so that ε₂ falls to zero with no step. That shape is a choice. The cut, and the share of ε₂ that the cap keeps, are the whole glass's. A nearly gapless cell's index can be a fifth from the others'. In plain r²SCAN this cell's gap is 0.29 eV at Γ, but 0.01 eV on the spectrum's mesh, so a gap at Γ overstates its band gap.", "check_against_measurements": {"summary": "Against measurements on chalcogenide films and glasses, this method's mean error, and its root-mean-square error in a change, were: density 3% low and 4% (32 cases, and 1 with no value); Young's modulus 14% low and 20% (32 cases); index 7% high and 11% (18 cases); dielectric constant κ 4% high and 24% (8 cases, and 2 with no value); Tauc gap 22% low and 29% (27 cases). Over amorphous materials of all sorts, they were 1% high and 2% for 50 bond lengths, and 1% high and 13% for 53 coordination numbers. Between like materials the Tauc gap did no better than predicting no change. There were too few cases to judge dielectric constant κ. No formation energy or thermal conductivity was compared. The check didn't have the cap on the spectrum, or our DFT code's relaxation, spectra and levels, so the errors with those are untested.", "properties": {"density": {"bar": "met", "least_change_taken_as_resolved": "10%"}, "Young's modulus": {"bar": "missed, with an error in a change of 20%, against a bar of 13% and 44% for predicting no change", "least_change_taken_as_resolved": "22%"}, "refractive index": {"bar": "missed, with an error in a change of 11%, against a bar of 3.5% and 22% for predicting no change", "least_change_taken_as_resolved": "13%"}, "mean bond length": {"bar": "missed, with an error in a change of 2.7% among films, against a bar of 2% and 22% for predicting no change", "least_change_taken_as_resolved": "4%"}, "mean coordination number": {"bar": "missed, with an error in a change of 13% (15% among films), against a bar of 10% and 69% for predicting no change", "least_change_taken_as_resolved": "17%"}}, "failed": {"Tauc gap, between like materials": "an error in a change of 29%, against a bar of 9% and 24% for predicting no change"}}, "atoms_in_the_cell": {"Ge": 29, "S": 19, "Se": 22, "Si": 30}, "density_g_per_cm3": 3.512, "youngs_modulus_gpa": null, "mean_coordination": 3.18, "mean_bond_length_angstrom": 2.346, "formation_energy_ev_per_atom": -0.175, "refractive_index": 3.014, "tauc_gap_ev": 0.96, "bulk_modulus_gpa": null, "shear_modulus_gpa": null, "hse06_gap_between_levels_at_gamma_ev": 0.455, "failures": ["It gave no response to a field. As VASP had left it, its gap in r²SCAN is under 0.25 eV, which is too narrow for a finite field."], "structure_from_the_learned_potential": {"cubic_cell_side_angstrom": 13.581, "positions_angstrom": {"Ge": [[12.865, 1.957, 9.048], [10.506, 12.23, 8.424], [12.594, 11.134, 9.076], [13.581, 13.336, 9.884], [12.292, 12.989, 11.919], [9.881, 0.808, 4.207], [3.569, 3.805, 13.513], [12.124, 12.004, 5.581], [9.995, 12.919, 10.762], [8.892, 1.576, 10.87], [9.206, 11.229, 12.339], [0.503, 8.078, 9.987], [2.802, 8.75, 10.963], [5.941, 5.207, 10.063], [11.959, 1.125, 0.029], [5.422, 9.546, 13.453], [10.175, 11.397, 1.047], [10.122, 9.238, 11.329], [0.391, 8.742, 1.742], [13.32, 10.927, 13.053], [10.482, 2.706, 12.332], [11.051, 13.517, 2.01], [12.694, 12.061, 3.139], [11.078, 0.979, 7.599], [12.332, 4.013, 10.7], [10.177, 5.05, 9.879], [12.508, 9.683, 11.065], [3.184, 9.886, 4.174], [11.887, 9.915, 2.2]], "S": [[5.185, 3.864, 1.91], [3.178, 2.137, 4.343], [1.665, 12.98, 6.159], [4.236, 12.807, 1.012], [2.212, 13.426, 9.76], [3.621, 10.962, 7.898], [5.408, 9.57, 3.714], [3.859, 7.048, 1.865], [11.973, 0.808, 5.504], [4.915, 12.611, 4.811], [1.328, 5.409, 3.379], [5.503, 13.58, 11.308], [6.103, 8.848, 7.109], [2.401, 1.89, 0.3], [0.996, 2.415, 7.616], [3.27, 2.96, 10.507], [6.807, 3.822, 8.499], [6.035, 10.408, 10.326], [6.923, 1.286, 0.394]], "Se": [[6.579, 2.02, 4.71], [2.318, 8.011, 5.301], [7.01, 12.371, 7.694], [11.395, 5.089, 4.402], [4.974, 5.386, 4.962], [12.236, 5.594, 0.9], [0.088, 9.249, 7.709], [3.98, 6.134, 9.011], [1.334, 12.634, 2.561], [4.431, 1.344, 7.662], [1.738, 7.679, 12.937], [10.617, 8.7, 3.874], [0.185, 5.583, 7.294], [8.039, 10.902, 2.055], [8.765, 4.219, 13.314], [8.863, 6.954, 6.459], [7.252, 6.901, 2.216], [10.117, 7.589, 13.029], [9.314, 2.452, 7.021], [13.375, 2.453, 2.795], [9.611, 11.857, 4.848], [2.168, 11.026, 12.055]], "Si": [[10.288, 6.891, 8.314], [4.882, 3.332, 4.017], [5.104, 3.487, 11.589], [6.689, 1.711, 11.865], [3.499, 10.888, 0.403], [5.942, 13.081, 13.348], [0.721, 7.435, 3.774], [8.227, 8.968, 7.367], [9.022, 5.96, 11.861], [12.319, 7.363, 7.122], [5.333, 5.853, 2.776], [3.332, 11.632, 5.85], [1.999, 10.478, 2.174], [5.536, 8.41, 1.929], [5.355, 8.569, 11.281], [8.782, 3.219, 9.106], [2.251, 0.696, 7.822], [4.668, 1.02, 5.44], [12.126, 7.262, 4.759], [8.881, 11.251, 6.982], [7.228, 7.07, 10.765], [12.999, 4.658, 2.859], [0.372, 5.604, 9.564], [2.521, 4.975, 10.307], [5.678, 10.583, 8.222], [8.863, 8.322, 9.518], [7.164, 11.137, 13.542], [2.006, 5.457, 12.56], [0.328, 2.442, 0.538], [13.507, 4.444, 12.95]]}}, "structure_relaxed_by_dft": {"cubic_cell_side_angstrom": 13.579, "positions_angstrom": {"Ge": [[12.829, 2.009, 8.998], [10.458, 12.223, 8.395], [12.571, 11.162, 9.008], [13.533, 13.38, 9.817], [12.29, 12.968, 11.857], [9.969, 0.871, 4.105], [3.552, 3.889, 13.557], [11.996, 11.941, 5.504], [9.972, 12.936, 10.724], [8.865, 1.58, 10.84], [9.212, 11.232, 12.313], [0.546, 8.111, 9.929], [2.834, 8.703, 11.005], [5.961, 5.221, 10.098], [11.983, 1.134, 13.545], [5.433, 9.496, 13.417], [10.192, 11.361, 1.029], [10.152, 9.262, 11.274], [0.444, 8.564, 1.825], [13.278, 10.917, 13.023], [10.525, 2.681, 12.261], [11.098, 13.492, 1.946], [12.687, 12.029, 3.064], [11.073, 0.98, 7.568], [12.243, 4.074, 10.811], [10.142, 5.064, 9.866], [12.535, 9.71, 10.993], [3.206, 9.832, 4.179], [11.952, 9.863, 2.167]], "S": [[5.291, 3.834, 1.885], [3.225, 2.106, 4.283], [1.648, 12.944, 6.123], [4.214, 12.771, 1.0], [2.173, 13.454, 9.734], [3.59, 10.97, 7.914], [5.443, 9.586, 3.675], [3.887, 7.004, 1.896], [11.987, 0.749, 5.469], [4.915, 12.573, 4.808], [1.323, 5.329, 3.513], [5.44, 0.063, 11.296], [6.062, 8.893, 7.112], [2.371, 1.962, 0.299], [0.977, 2.39, 7.518], [3.316, 2.973, 10.493], [6.755, 3.76, 8.565], [6.113, 10.513, 10.31], [6.963, 1.23, 0.386]], "Se": [[6.618, 1.967, 4.723], [2.392, 7.963, 5.386], [6.989, 12.437, 7.681], [11.362, 5.049, 4.537], [5.069, 5.326, 4.951], [12.149, 5.622, 1.114], [0.026, 9.262, 7.633], [3.975, 6.155, 9.091], [1.386, 12.543, 2.616], [4.414, 1.327, 7.636], [1.769, 7.731, 13.001], [10.685, 8.765, 3.958], [0.127, 5.565, 7.355], [8.019, 10.931, 2.006], [8.848, 4.216, 13.311], [8.838, 6.986, 6.427], [7.293, 6.914, 2.201], [10.246, 7.586, 12.982], [9.307, 2.473, 6.987], [13.305, 2.402, 2.804], [9.488, 11.919, 4.787], [2.203, 11.018, 12.015]], "Si": [[10.232, 6.891, 8.321], [4.947, 3.281, 3.98], [5.086, 3.543, 11.65], [6.67, 1.738, 11.878], [3.506, 10.841, 0.384], [5.909, 13.064, 13.308], [0.742, 7.372, 3.911], [8.186, 8.991, 7.357], [9.062, 5.983, 11.862], [12.272, 7.355, 7.181], [5.399, 5.819, 2.768], [3.324, 11.606, 5.847], [2.01, 10.379, 2.168], [5.546, 8.389, 1.915], [5.41, 8.639, 11.186], [8.778, 3.229, 9.08], [2.222, 0.688, 7.777], [4.681, 0.992, 5.423], [12.119, 7.228, 4.832], [8.828, 11.283, 6.942], [7.268, 7.092, 10.774], [12.977, 4.619, 2.989], [0.33, 5.594, 9.639], [2.5, 4.978, 10.387], [5.662, 10.647, 8.216], [8.851, 8.348, 9.502], [7.152, 11.123, 13.482], [1.926, 5.487, 12.65], [0.3, 2.527, 0.558], [13.395, 4.571, 13.07]]}}, "structure_as_vasp_had_left_it": {"cubic_cell_side_angstrom": 13.576, "positions_angstrom": {"Ge": [[12.818, 2.037, 8.973], [10.442, 12.223, 8.405], [12.573, 11.18, 8.991], [13.526, 13.406, 9.801], [12.29, 12.982, 11.847], [9.941, 0.844, 4.101], [3.533, 3.891, 13.537], [12.012, 11.943, 5.531], [9.96, 12.94, 10.731], [8.845, 1.585, 10.837], [9.217, 11.222, 12.316], [0.567, 8.126, 9.916], [2.863, 8.727, 10.99], [5.962, 5.244, 10.113], [11.973, 1.141, 13.546], [5.44, 9.506, 13.426], [10.205, 11.347, 1.036], [10.173, 9.264, 11.264], [0.461, 8.55, 1.822], [13.284, 10.934, 13.025], [10.515, 2.683, 12.254], [11.109, 13.479, 1.955], [12.694, 12.01, 3.084], [11.045, 0.99, 7.57], [12.234, 4.085, 10.821], [10.136, 5.061, 9.855], [12.558, 9.728, 10.984], [3.213, 9.807, 4.196], [11.96, 9.844, 2.17]], "S": [[5.274, 3.825, 1.858], [3.209, 2.066, 4.233], [1.648, 12.924, 6.123], [4.232, 12.773, 1.04], [2.174, 13.484, 9.717], [3.596, 10.988, 7.937], [5.455, 9.533, 3.704], [3.878, 7.001, 1.884], [11.964, 0.754, 5.47], [4.906, 12.541, 4.805], [1.334, 5.303, 3.513], [5.41, 0.071, 11.332], [6.053, 8.896, 7.14], [2.35, 1.957, 0.25], [0.966, 2.388, 7.472], [3.321, 2.996, 10.461], [6.733, 3.781, 8.564], [6.146, 10.541, 10.314], [6.97, 1.248, 0.394]], "Se": [[6.602, 1.934, 4.665], [2.391, 7.932, 5.394], [6.982, 12.449, 7.659], [11.386, 5.005, 4.582], [5.035, 5.288, 4.929], [12.137, 5.617, 1.156], [0.018, 9.27, 7.609], [3.972, 6.199, 9.128], [1.395, 12.529, 2.622], [4.407, 1.347, 7.595], [1.779, 7.747, 12.992], [10.674, 8.705, 3.925], [0.136, 5.566, 7.365], [8.032, 10.914, 2.022], [8.844, 4.23, 13.311], [8.828, 6.992, 6.421], [7.282, 6.883, 2.187], [10.287, 7.575, 12.964], [9.259, 2.463, 6.978], [13.32, 2.378, 2.805], [9.501, 11.882, 4.792], [2.22, 11.048, 12.024]], "Si": [[10.232, 6.891, 8.308], [4.924, 3.25, 3.94], [5.077, 3.551, 11.641], [6.653, 1.742, 11.884], [3.515, 10.856, 0.398], [5.916, 13.073, 13.335], [0.75, 7.341, 3.909], [8.177, 8.992, 7.365], [9.067, 5.991, 11.86], [12.273, 7.352, 7.177], [5.377, 5.801, 2.751], [3.323, 11.588, 5.863], [2.028, 10.369, 2.176], [5.545, 8.375, 1.921], [5.436, 8.669, 11.184], [8.752, 3.234, 9.07], [2.217, 0.699, 7.754], [4.667, 0.969, 5.385], [12.123, 7.199, 4.829], [8.82, 11.278, 6.945], [7.28, 7.113, 10.779], [12.983, 4.591, 3.011], [0.33, 5.609, 9.647], [2.49, 4.992, 10.393], [5.668, 10.662, 8.228], [8.864, 8.349, 9.498], [7.162, 11.132, 13.5], [1.906, 5.501, 12.656], [0.294, 2.534, 0.555], [13.372, 4.585, 13.086]]}}, "notes_on_the_results": {"why_null": "Values of youngs_modulus_gpa, bulk_modulus_gpa and shear_modulus_gpa that aren't known to be sound are left out."}, "run_times": ["melt and quench on a learned NEP in LAMMPS, and an anneal on PET-MAD-S 1.6, 6 runs (100 atoms): 1,184 to 1,233 s each on 4 vCPUs (AMD EPYC).", "r²SCAN+rVV10 relaxation in our DFT code, 6 runs (100 atoms): 53 to 90 s each on 8 vCPUs (AMD EPYC).", "r²SCAN optical spectrum and HSE06 levels in our DFT code, 6 runs (100 atoms): 76 to 136 s each on 16 vCPUs (AMD EPYC)."]}